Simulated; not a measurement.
{"step": "Si–H + H in a bond of the channel → bare Si + H₂, in a cell of charge +1", "site": "a dangling bond on Si, backed by three Si", "place": "0.5 Å into the Si from interface 2, the lower (001) face of Si under HfSiO₄", "stack": "HfSiO₄ on Si(001)", "series": ["H that takes the H off one passivated site (at H126, a dangling bond on Si, backed by three Si) in a stack of HfSiO₄ on Si(001), by that H", "the step X–H + H in a bond of the channel → bare X + H₂, in a cell of charge +1 (X is the site's own atom), at the dangling bonds in a stack of HfSiO₄ on Si(001)"], "model": "The clean cell has 234 atoms and is 10.9 × 10.9 Å in the plane. It repeats 17 Å of Si and 16 Å of amorphous HfSiO₄, with no vacuum. The cell is a periodic stack of 17 Å of Si(001), at its own r²SCAN lattice in the plane, and 16 Å of amorphous HfSiO₄, of about 5.5 g/cm³. The channel's two faces have 24 Si–O and 4 Si–H bonds, and 2 Si–Si between their own atoms. The film has just enough oxygen to close every shell. The learned potentials NEP89 and PET-MAD melted the film and cooled it over about 160 ps, with restraints that kept the faces' chosen bonds, the layers and a small dipole, and kept it from crystallising. It was chosen from several such quenches for a clean gap and a weak field in the channel, in r²SCAN. r²SCAN made and undid 24 defects in it, to let it settle, and relaxed its atoms and its period. A real interface has many local structures, and this is only one model.", "method": "Plane-wave PAW DFT in our DFT code, with waves that fade out about a cutoff of 510 eV and end at 561, the one k-point (¼, ¼, ¼) and 0.01 eV of Gaussian smearing. A model of springs sketched routes for this step, with its possible partners and the sides from which they meet. A learned potential followed those, and proposed 2 routes. The meta-GGA r²SCAN took a single point at each one's top, and relaxed the ends of each, with all atoms free in a fixed lattice. It ran a climbing-image nudged elastic band of five inner images on 2 of them, and the one with about the lowest top is given, with a preference for the named bonds and for low ends. The screened hybrid HSE06 then relaxed that route's ends and band again. The values in the double range-separated hybrid HISS are single points on HSE06's structures. A charge's periodic images are removed by this study's own solution of Komsa and Pasquarello's model for layered dielectrics. A band edge is the bulk's in the same functional, lined up by the potential in its layer. Every functional's start, top and end were solved with a search for lower electronic states. This is one step at one site of one model, and another mechanism can be lower. The energies have no vibrations, tunnelling or temperature.", "known_errors": "Against 10 measured activation energies of H₂'s reaction with dangling bonds and of the H's loss, with zero-point terms, HSE06 was 0.35 eV off on average (16% of their size). That missed our marks, but beat predicting no change between like cases. The others' mean misses were: HISS 0.36 eV (17%), r²SCAN 0.39 eV (18%). At the Si and Ge of a channel, its barriers counted from H₂ in the gas were on average 0.33 eV too low (21%), and its energies to free an H atom 0.48 eV too high (18%). Some of the measured barriers count from H₂ dissolved in the oxide, which could move that first error by 0.1 eV (6%) either way. Those are all in Si, SiGe, SiC or SiO₂, and no other material's, passivant's or step's energy was checked. In 162 cases drawn at random, a wider search from another seed found a top over 0.1 eV lower in r²SCAN for 11, by up to 1.05 eV (65% of its barrier). In 124 cases, VASP's r²SCAN barrier on the same structures differed by 0.01 eV on average (0.9%). A site alone was relaxed once from the clean stack's structure, with no search for lower forms. ", "notes": ["In HSE06 and r²SCAN the end's H₂ is stretched, so it is bound to the site and not free."], "conventions": "The reaction energy is the end's less the start's. Each is this route's own local minimum, with the reactants or the products side by side, and their lowest form can lie well under it. Atoms keep their numbers in the clean stack, but for added ones and the site's own H, which follow those, and z runs across the layers. Each near atom is given in one periodic image, so a bond may cross the cell's edge. An IAO charge is an atom's charge in our DFT code's intrinsic atomic orbitals. This thin cell's gap is wider than the bulk's, so it can hold a carrier on atoms that it would leave in a thick layer.", "bonds_in_HSE06": {"broken": ["Si8–H235", "Si8–H236", "Si15–H236"], "formed": ["Si8–Si15", "H235–H236"]}, "barrier_eV": {"HSE06": 0.74, "HISS": 0.88, "r²SCAN": 0.73}, "reverse_barrier_eV": {"HSE06": 0.55, "HISS": 0.62, "r²SCAN": 0.51}, "reaction_energy_eV": {"HSE06": 0.19, "HISS": 0.26, "r²SCAN": 0.22}, "eV over the neutral dangling bond alone, H₂ in the gas and a hole at the valence edge of Si": {"start": {"HSE06": -0.37, "HISS": -0.61, "r²SCAN": -0.1}, "top": {"HSE06": 0.37, "HISS": 0.27, "r²SCAN": 0.63}, "end": {"HSE06": -0.18, "HISS": -0.35, "r²SCAN": 0.12}}, "agreement_of_the_functionals": {"spread_of_the_barrier": "0.15 eV, or 20% of HSE06's barrier", "all_give_the_reaction_energy_one_sign": true}, "paths": {"HSE06": {"distance_along_it_angstrom": [0.0, 0.62, 1.2, 1.64, 2.15, 2.61, 3.1], "uncorrected_energy_eV": [0.0, 0.16, 0.74, 0.42, 0.25, 0.2, 0.18], "lengths_angstrom": {"Si7–H236": [3.19, 2.84, 3.01, 3.21, 3.53, 3.88, 4.29], "Si8–Si15": [2.9, 2.66, 2.44, 2.34, 2.32, 2.32, 2.31], "Si8–H235": [1.49, 1.48, 1.59, 1.82, 2.0, 2.08, 2.08], "Si8–H236": [1.62, 1.66, 1.62, 1.77, 1.93, 1.98, 1.96], "Si15–H236": [1.61, 1.6, 1.99, 2.43, 2.83, 3.1, 3.38], "H235–H236": [2.18, 1.8, 1.12, 0.81, 0.78, 0.78, 0.78]}}, "r²SCAN": {"distance_along_it_angstrom": [0.0, 0.6, 1.26, 1.68, 2.24, 2.63, 3.17], "uncorrected_energy_eV": [0.0, 0.12, 0.72, 0.46, 0.28, 0.24, 0.21], "lengths_angstrom": {"Si7–H236": [3.18, 2.83, 3.01, 3.21, 3.54, 3.83, 4.3], "Si8–Si15": [2.94, 2.69, 2.43, 2.34, 2.32, 2.31, 2.31], "Si8–H235": [1.49, 1.49, 1.59, 1.83, 2.04, 2.11, 2.15], "Si8–H236": [1.62, 1.67, 1.62, 1.76, 1.94, 1.97, 1.98], "Si15–H236": [1.61, 1.6, 2.02, 2.44, 2.86, 3.08, 3.41], "H235–H236": [2.21, 1.89, 1.11, 0.82, 0.78, 0.78, 0.78]}}}, "hydrogen's_vibrations_in_r²SCAN": {"moving_atoms_with_all_others_held": ["H235", "H236"], "harmonic_modes_per_cm": {"start": [308, 585, 607, 1023, 1816, 2170], "top": ["1079i", 436, 627, 803, 1683, 1820], "end": [239, 319, 398, 449, 740, 3852]}, "zero_point_energy_to_add_eV": {"barrier": {"H": -0.071, "D": -0.05}, "reverse_barrier": {"H": -0.039, "D": -0.028}, "reaction_energy": {"H": -0.032, "D": -0.022}}}, "rates": {"about": "Estimates as (kT/h) exp(−barrier/kT), with any zero-point term above, and with no entropy or tunnelling. They are for atoms that already lie as at that end, so the supply of a reactant isn't in them. A barrier under 0.15 eV has none, nor has a path with no top between its ends, or an end that is held or that lies over a dip. The isotope ratio is from the harmonic partition functions of the modes above. An error of 0.1 eV is a factor of 18 at 125 °C, and of 6 at 400 °C.", "forward at 125 °C": {"log10_per_second": {"HSE06": 4.5, "HISS": 2.7, "r²SCAN": 4.6}, "spread_in_decades": 1.9, "rate_over_that_with_D_for_every_moving_H": 2.1}, "forward at 400 °C": {"log10_per_second": {"HSE06": 8.1, "HISS": 7.1, "r²SCAN": 8.2}, "spread_in_decades": 1.1, "rate_over_that_with_D_for_every_moving_H": 1.7}, "reverse at 125 °C": {"log10_per_second": {"HSE06": 6.5, "HISS": 5.6, "r²SCAN": 7.0}, "spread_in_decades": 1.4, "rate_over_that_with_D_for_every_moving_H": 2.3}, "reverse at 400 °C": {"log10_per_second": {"HSE06": 9.3, "HISS": 8.8, "r²SCAN": 9.6}, "spread_in_decades": 0.8, "rate_over_that_with_D_for_every_moving_H": 2.0}}, "electrons_in_HSE06": {"gap of Si, eV": 1.13, "start": {"iao_charges": {"H235": -0.04, "H236": -0.07, "Si8": 0.27, "Si7": 1.08, "Si15": 0.1}}, "top": {"iao_charges": {"H235": 0.04, "H236": 0.14, "Si8": 0.12, "Si7": 1.07, "Si15": -0.09}}, "end": {"iao_charges": {"H235": 0.12, "H236": 0.06, "Si8": 0.19, "Si7": 1.08, "Si15": -0.11}, "localised orbitals over the valence edge of Si": [{"eV": 1.06, "spin": "both", "filling": 0.0, "largest_shares": {"Si8": 0.23, "H235": 0.04, "H236": 0.04, "Si23": 0.04}}]}}, "ends_in_HSE06": {"start": [{"atom": "H235", "bonds_angstrom": {"Si8": 1.486}}, {"atom": "H236", "bonds_angstrom": {"Si15": 1.609, "Si8": 1.623}, "bond_angles_degrees": [127.7]}, {"atom": "Si8", "bonds_angstrom": {"H235": 1.486, "H236": 1.623, "Si16": 2.327, "Si5": 2.411}, "bond_angles_degrees": [89.2, 100.1, 110.4, 117.1, 117.2, 119.7]}, {"atom": "Si7", "bonds_angstrom": {"O125": 1.618, "O116": 1.639, "Si10": 2.385, "Si15": 2.385}, "bond_angles_degrees": [97.4, 101.8, 106.2, 108.1, 119.2, 123.2]}, {"atom": "Si15", "bonds_angstrom": {"H236": 1.609, "Si23": 2.365, "Si24": 2.372, "Si7": 2.385}, "bond_angles_degrees": [94.6, 104.2, 107.5, 111.9, 114.9, 123.2]}], "end": [{"atom": "H235", "bonds_angstrom": {"H236": 0.78}}, {"atom": "H236", "bonds_angstrom": {"H235": 0.78}}, {"atom": "Si8", "bonds_angstrom": {"Si15": 2.313, "Si16": 2.319, "Si5": 2.411}, "bond_angles_degrees": [110.5, 117.8, 118.6]}, {"atom": "Si7", "bonds_angstrom": {"O125": 1.626, "O116": 1.644, "Si15": 2.394, "Si10": 2.395}, "bond_angles_degrees": [101.1, 101.2, 105.3, 109.4, 117.4, 121.7]}, {"atom": "Si15", "bonds_angstrom": {"Si8": 2.313, "Si24": 2.373, "Si23": 2.388, "Si7": 2.394}, "bond_angles_degrees": [86.8, 103.8, 109.2, 114.6, 115.8, 120.0]}]}, "near_atoms_in_HSE06_angstrom": {"start": {"H236": [0.14, -0.05, 0.82], "H235": [0.63, 1.09, -0.98], "Si8": [0.25, 1.51, 0.39], "Si15": [-0.96, -0.73, 1.78], "Si7": [-2.52, -1.71, 0.27], "O125": [-2.04, -2.1, -1.23], "Si5": [-1.74, 2.87, 0.32], "Si16": [1.95, 2.2, 1.81], "O188": [-1.12, 1.08, -3.19], "Si24": [0.62, -1.99, 3.01], "O123": [-2.17, 2.8, -1.23], "O116": [-3.7, -0.61, -0.04], "Si23": [-2.15, 0.78, 3.15], "O159": [1.36, 0.23, -3.81], "Si140": [-0.23, 0.19, -4.18], "Si12": [-3.48, 2.1, 1.72], "Hf225": [-2.33, -2.44, -3.14], "Hf145": [-2.68, 2.29, -3.17], "O234": [1.83, 2.8, -3.33], "Si22": [0.57, 3.52, 3.17], "Si4": [-4.76, 0.49, 0.58], "Si211": [2.45, 1.43, -3.91], "O137": [3.78, 1.04, -2.99], "Si1": [3.09, 3.84, 0.57], "Si13": [-0.8, 4.72, 1.64], "Si10": [-3.47, -3.29, 1.79], "Si29": [-0.74, -3.37, 4.4]}, "top, those over 0.1 Å from the start": {"H236": [0.0, 0.0, 0.0], "H235": [0.41, 0.79, -0.69], "Si8": [0.08, 1.44, 0.73], "Si15": [-0.87, -0.59, 1.69]}, "end, those over 0.1 Å from the start": {"H236": [0.78, 0.84, -0.88], "H235": [0.13, 1.1, -1.21], "Si8": [0.01, 1.35, 0.85], "Si15": [-0.87, -0.62, 1.68]}}, "other_routes_in_r²SCAN": ["Its top lies 0.04 eV over the given one's."], "run_times": ["r²SCAN relaxation in our DFT code (234 atoms): 97 s on 16 vCPUs (AMD EPYC).", "r²SCAN single point with a search for lower states in our DFT code, 5 runs (233 to 235 atoms): 160 to 775 s each on 16 vCPUs (AMD EPYC, Intel Xeon, Intel Xeon 6975P-C).", "sketches of the reaction's routes from a model of springs: 4 s on 2 vCPUs (AMD EPYC).", "searches for saddles and their ends with a learned potential, and not DFT (235 atoms): 10 s on one shared H100.", "r²SCAN single point in our DFT code, 2 runs (235 atoms): 112 to 121 s each on 16 vCPUs (AMD EPYC 9755).", "r²SCAN relaxation of a reaction's end in our DFT code, 5 runs (233 to 235 atoms): 144 to 308 s each on 16 vCPUs (AMD EPYC 9755, Intel Xeon, Intel Xeon 6975P-C).", "r²SCAN elastic band in our DFT code, 2 runs (235 atoms): 1,033 to 1,507 s each on 16 vCPUs (Intel Xeon, Intel Xeon 6975P-C).", "HSE06 relaxation in our DFT code (234 atoms): 419 s on 16 vCPUs (AMD EPYC).", "HSE06 single point with a search for lower states in our DFT code (234 atoms): 46 s on one H200.", "HSE06 relaxation of a reaction's end in our DFT code, 3 runs (233 to 235 atoms): 386 to 1,929 s each on 16 vCPUs (AMD EPYC, Intel Xeon, Intel Xeon Platinum 8488C).", "HSE06 elastic band in our DFT code (235 atoms): 4,529 s on 32 vCPUs (AMD EPYC 9755).", "HSE06 single point with a search for lower states in our DFT code, 3 runs (235 atoms): 48 to 49 s each on one H100.", "HSE06 single point with a search for lower states in our DFT code (233 atoms): 1,873 s on 32 vCPUs (AMD EPYC 9755).", "HISS single point with a search for lower states in our DFT code, 4 runs (234 to 235 atoms): 65 to 94 s each on one H100.", "HISS single point with a search for lower states in our DFT code (233 atoms): 1,496 s on 32 vCPUs (Intel Xeon).", "r²SCAN displacements of hydrogen in our DFT code, 3 runs (235 atoms): 439 to 452 s each on 16 vCPUs (Intel Xeon)."]}